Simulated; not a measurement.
{"formula": "PuRuF6", "space_group": "P-1", "property": "refractive index and optical absorption", "method": {"name": "r²SCAN by independent particles, moved to HSE06's gap, without excitons, local fields, phonons or spin–orbit coupling", "program": "dft", "known_error": "In our test on PbTe, whose gap spin–orbit coupling nearly closes, this method falsely made it a solar cell of 28% efficiency."}, "notes": ["Spin–orbit coupling, which is left out, splits a partly filled f shell, and may change the gap and this spectrum markedly.", "The onsets share the error of HSE06's gap. We have no test on such magnets, and in our tests on four magnetic dioxides of actinides HSE06 missed the measured gap by 0.3 eV on average.", "The remaining notes are on the crystal's structure and ground state.", "A partly filled 5f shell has several states in r²SCAN, and a calculation can end in one that is up to 0.1 eV per atom above the lowest, with another gap and another ranking of the magnetic orders. An order of the 5f electrons can distort a crystal far more here than it really does: in our tests it strained a cubic one by 3.5%.", "r²SCAN puts the filled 5f levels of plutonium too high and the empty ones too low, so the real gap may be much wider than r²SCAN's, as it was by 1.5 to 2 eV in our tests of three dioxides.", "The ground state's two gaps alone don't show whether spin–orbit coupling has inverted the bands.", "With spin–orbit coupling a gap in r²SCAN is usually too narrow, unless the bands are inverted, so it needn't be nearer the real one than the gap without.", "The magnetic orders were compared without spin–orbit coupling, which is strong on Ru, and can change which is lowest.", "r²SCAN can choose the wrong magnetic order, or give one to a crystal that really has none."], "caution": "Some of these results are doubtful; see the notes after them.", "values": {"refractive_index_at_long_wavelengths": 1.79, "electronic_permittivity": 3.22, "refractive_index_at_589_nm": 1.96, "refractive_index_at_589_nm_by_polarisation": {"at 26° from a": 1.69, "at 45° from b": 1.87, "another way at 45° from b": 2.28}, "birefringence_at_long_wavelengths": 0.279, "birefringence_at_589_nm": 0.585, "abbe_number": null, "onset_of_direct_absorption_at_1_per_μm_eV": 2.35, "onset_above_band_gap_eV": 0.04, "onset_of_direct_absorption_at_10_per_μm_eV": 2.52, "direct_absorption_at_589_nm_per_μm": 0, "efficiency_of_an_ideal_solar_cell_0.5_μm_thick_by_direct_absorption_percent": 10.7}, "structure": {"cell": {"a": 4.337, "b": 5.108, "c": 5.41, "alpha": 76.05, "beta": 72.19, "gamma": 85.13}, "sites": [["Pu", "1a", 0, 0, 0], ["Ru", "1h", 0.5, 0.5, 0.5], ["F", "2i", 0.163, 0.2392, 0.5475], ["F", "2i", 0.212, 0.6634, 0.786], ["F", "2i", 0.4541, 0.7939, 0.1781]], "relaxed_in": "r²SCAN", "starting_structure": "a calculated one from the Alexandria database"}, "ground_state": {"method": "r²SCAN", "program": "dft", "energy_above_hull_meV_per_atom": 103, "magnetic_order": "antiferromagnetic"}, "notes_on_the_results": {"notes": ["Spin–orbit coupling takes much of r²SCAN's gap, so this spectrum, which lacks it, may be far from the real one.", "Every transition is moved up by 2.02 eV, which makes the least direct gap 2.35 eV, as in HSE06. The band gap in HSE06 is 2.32 eV, and without phonons nothing is absorbed between the two.", "The transition across r²SCAN's least direct gap is forbidden or nearly so: its Kane energy 2|p|²/m is under 0.01 eV. No transition at that point up to 3.0 eV higher has a mean Kane energy of 1 eV.", "Some polarisation reaches 1 per μm at 2.35 eV, but from 2.72 to 2.96 eV none does, and only at 3.28 eV do they all. The first polarisation lies nearly perpendicular to the ac plane and the last at 27° from a, 86° apart. In between, the strongest absorption falls back to 0.00 per μm, at 2.82 eV.", "Up to 9 eV, the mean ε₂, smoothed by 0.1 eV, has 6 peaks, of which the lowest in energy and the most prominent are 2.7 at 2.6 eV, 1.8 at 3.1 eV, 0.98 at 4.1 eV and 1.3 at 7.2 eV.", "The mean index rises by 0.9704 from 656 to 486 nm, for an Abbe number of 1.0, which doesn't count, since the crystal absorbs at or near those wavelengths.", "Sunlight (AM1.5G) offers 8.7 mA/cm² above the band gap of 2.32 eV, of which a film 500 nm thick on a mirror, with no reflection at its front, absorbs 5.8. With only the radiative loss of a perfect absorber with that gap, a film's efficiency would be 10.7%. That is as uncertain as the absorption near the edge.", "The shift exceeds the gap that it corrects, so the strength of the absorption near the edge is uncertain. Where that absorption is strong, the index is uncertain too, even at long wavelengths. In a magnet one shift for all transitions is crude, and those within an ion's own shell, which colour many such crystals, are missing. With Pu, spin–orbit coupling could lower the edge by anything from almost nothing to about 1.2 eV, and no value from this spectrum is corrected for that. If p, d or f levels of Pu form a band edge, spin–orbit coupling mixes them, which can brighten a weak or forbidden transition, though not one that parity forbids, and can shrink the spread between polarisations. r²SCAN misplaces the f levels of Pu, so the transitions from or to them are unreliable.", "A weaker band lies below the main absorption, and the onset at 1 per μm may be either's.", "The remaining notes are on the crystal's structure and ground state.", "The crystal's relaxation began in space group R-3 with 8 atoms in the primitive cell, and didn't keep that symmetry.", "The ground state's moments on plutonium are the spins alone, without the orbital moments that spin–orbit coupling brings. The real moments on plutonium, and their order, may be quite different, or they may vanish."]}, "run_times": {"this_property": ["HSE06 single point with band energies, 2 runs (16 atoms, 36 k-points, bands at 6 k-points, spin-polarised): 3.3 to 11 min each on 16 vCPUs.", "PBEsol+U single point, 2 runs (16 atoms, 12 k-points, spin-polarised): 18 to 35 s each on 4 vCPUs (Intel Xeon).", "PBEsol+U search for the lowest filling of the orbitals (16 atoms, 12 k-points, spin-polarised, light settings): 1.9 min on 4 vCPUs (Intel Xeon).", "r²SCAN single point with independent-particle optics, 2 runs (16 atoms, 400 k-points, spin-polarised): 2.3 min (1 k-point for the optics, 53 empty bands) and 89 min (82 empty bands, k·p interpolation between the k-points) on 16 vCPUs.", "Together these used 28 vCPU-hours."]}}